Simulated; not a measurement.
{"formula": "Y4ScPd5", "space_group": "P4/mmm", "property": "Bader charges", "method": {"name": "r²SCAN, with Bader's analysis of the density", "program": "our DFT code", "known_error": "In our tests on over 100 crystals, our DFT code's and VASP's mean charges of an element differed by 0.01 e in the median, and by about 0.3 e at most, in perchlorates, where our DFT code's match a calculation with all the electrons."}, "notes": ["A Bader charge is not an oxidation state: in a salt it's usually smaller, and in an alloy it also counts how the atoms share the space.", "Our own script averages the atoms' charges, and gives any maximum of the density on a bond between two like atoms of a non-metal or metalloid to those atoms.", "Electrons between the atoms, as in an electride, count as an atom's unless the density has a maximum there."], "values": {"mean_charges_e": {"Y": 1.64, "Sc": 1.6, "Pd": -1.64}, "mean_basin_volumes_Å3": {"Y": 15.4, "Sc": 11.3, "Pd": 26.8}}, "structure": {"cell": {"a": 3.455, "c": 17.336}, "sites": [["Y", "2g", 0, 0, 0.1932], ["Y", "2g", 0, 0, 0.3976], ["Sc", "1a", 0, 0, 0], ["Pd", "1d", 0.5, 0.5, 0.5], ["Pd", "2h", 0.5, 0.5, 0.0876], ["Pd", "2h", 0.5, 0.5, 0.295]], "relaxed_in": "r²SCAN", "starting_structure": "a calculated one from the Alexandria database"}, "ground_state": {"method": "r²SCAN", "program": "our DFT code", "energy_above_hull_meV_per_atom": 35, "magnetic_order": "none"}, "run_times": {"this_property": ["Our DFT code, r²SCAN single point with Bader charges (10 atoms, 392 k-points): 29 s on 4 vCPUs (AMD EPYC)."]}}